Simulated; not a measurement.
{"formula": "Eu5Cd2Sb5O", "space_group": "Cmcm", "property": "relaxed structure and formation energy", "method": {"name": "r²SCAN+rVV10", "program": "dft"}, "notes": ["The values with spin–orbit coupling rest on a further run, with no atom moved and the spins started along c. All the others leave it out.", "The hull is built from a list of measured and predicted phases of these elements, in the same method. Most of those were relaxed by a learned potential and then loosely by DFT, which in a few left the potential's cell as it was.", "The states at the Fermi level are averaged over about 0.1 eV.", "A label such as Eu1 counts that element's sites, in the structure's order.", "Our list of phases has no other structure of this formula, so none was compared.", "r²SCAN can make the volume of a compound of divalent Eu 5% too small."], "caution": "Some of these results are doubtful; see the notes after them.", "values": {"formation_energy_eV_per_atom": -1.325, "energy_above_hull_meV_per_atom": 0, "cohesive_energy_eV_per_atom": 3.75, "band_gap_eV": 0.0, "states_at_fermi_level_per_eV_per_atom": 0.75, "unenhanced_sommerfeld_coefficient_mJ_per_K2_per_mol_of_atoms": 1.77, "density_g_per_cm3": 7.39, "volume_Å3_per_atom": 27.82, "magnetic_order": "ferromagnetic", "kind_of_order_is_decided_in_this_method": true, "net_moment_μB_per_formula_unit": 33.82, "formation_energy_with_spin_orbit_eV_per_atom": -1.333, "band_gap_with_spin_orbit_eV": 0.0, "states_at_fermi_level_with_spin_orbit_per_eV_per_atom": 1.15, "dimensions_of_bonding": 3, "is_polar": false, "nearest_neighbours_Å": {"Eu–O": 2.29, "Cd–Sb": 2.81, "Sb–Sb": 2.86, "Eu–Sb": 3.19}, "neighbours": {"Eu1": "6 Sb (4 at 3.19 and 2 at 3.27 Å) [octahedron, angles 87 to 93°]", "Eu2": "6 Sb (2 at 3.33 and 4 at 3.37 Å) and 4 Cd at 3.42 Å", "Eu3": "2 O at 2.55 Å (129° apart), 6 Sb (2 at 3.46 and 4 at 3.60 Å) and 4 Eu at 3.85 Å [1 more Sb at 4.02 Å]", "Eu4": "1 O at 2.29 Å, 5 Sb (2 at 3.20, 2 at 3.29 and 1 at 3.42 Å), 3 Eu (1 at 3.59 and 2 at 3.85 Å) and 1 Cd at 3.71 Å", "Cd": "4 Sb (2 at 2.81, 1 at 2.89 and 1 at 2.94 Å) and 2 Eu at 3.42 Å", "Sb1": "2 Cd at 2.89 Å (112° apart) and 6 Eu (4 at 3.29 and 2 at 3.33 Å)", "Sb2": "2 Cd at 2.81 Å (110° apart) and 5 Eu at 3.20 to 3.46 Å [1 more Eu at 4.13 Å]", "Sb3": "1 Sb at 2.86 Å, 1 Cd at 2.94 Å and 6 Eu (2 at 3.19, 2 at 3.37 and 2 at 3.60 Å)", "O": "4 Eu (2 at 2.29 and 2 at 2.55 Å)"}, "lowest_mixture_of_other_formulas": [{"formula": "Eu3Cd2Sb4", "space_group": "C2/m", "share_of_atoms": 0.692, "formation_energy_eV_per_atom": -0.898, "structure_is_by_analogy": true}, {"formula": "Eu2SbO", "space_group": "P4/nmm", "share_of_atoms": 0.308, "formation_energy_eV_per_atom": -2.217, "structure_is_by_analogy": true}], "energy_above_that_mixture_meV_per_atom": -21}, "measured": ["Measured at 120 K: a = 4.709 Å, b = 21.965 Å and c = 14.598 Å (Saparov and Bobev, Acta Crystallographica E, 2011; COD 2229149). The relaxed volume is 4.2% smaller. In the measured cell, the relaxed fractional coordinates put every atom within 0.20 Å of its measured place. One Eu atom's nearest O in the measured crystal lies at 2.53 Å, and in the relaxed one those two lie 2.29 Å apart. Either the calculation or the measurement may be at fault, since published coordinates are often much less sure than the cell.", "Measured: volume 29.04 Å³/atom (120 K, diffraction)."], "structure": {"cell": {"a": 4.613, "b": 21.534, "c": 14.562}, "sites": [["Eu", "4a", 0, 0, 0], ["Eu", "4c", 0, 0.093, 0.25], ["Eu", "4c", 0, 0.891, 0.25], ["Eu", "8f", 0, 0.2748, 0.1267], ["Cd", "8f", 0, 0.3703, 0.5851], ["Sb", "4c", 0, 0.7045, 0.25], ["Sb", "8f", 0, 0.151, 0.5205], ["Sb", "8f", 0, 0.4994, 0.6517], ["O", "4c", 0, 0.3405, 0.25]], "relaxed_in": "r²SCAN+rVV10", "before_relaxation": {"source": "a measured one from the Crystallography Open Database", "space_group": "Cmcm", "cell": {"a": 4.709, "b": 21.965, "c": 14.598}, "sites": [["Eu", "4a", 0, 0, 0], ["Eu", "4c", 0, 0.0975, 0.25], ["Eu", "4c", 0, 0.8998, 0.25], ["Eu", "8f", 0, 0.2705, 0.1194], ["Cd", "8f", 0, 0.368, 0.5851], ["Sb", "4c", 0, 0.7069, 0.25], ["Sb", "8f", 0, 0.1494, 0.5207], ["Sb", "8f", 0, 0.4949, 0.6538], ["O", "4c", 0, 0.3461, 0.25]]}}, "notes_on_the_results": {"notes": ["DFT reaches this structure both by itself and after a learned potential has taken the relaxation's first steps. No distortion of lower symmetry was looked for, except any that an order of spins or orbitals brings, so the crystal may be unstable against one.", "The formation energy is relative to distorted bcc Eu (antiferromagnetic in r²SCAN+rVV10), hcp Cd, rhombohedral Sb and O₂ molecules.", "The relaxed crystal is itself among the listed phases, one from the Materials Project, and the Materials Project or the COD lists a sample in its space group.", "It has no gap, as the valence and conduction bands overlap, by at least 0.57 eV. r²SCAN puts europium's filled 4f states too high, which often closes a gap, and then makes its magnetic order unreliable. In that functional the crystal's electrons nearly fill whole bands, so the real one may well be a semiconductor.", "Spin–orbit coupling's change in the states at the Fermi level is so large that it may come from a sharp peak in the density of states, and is then unreliable.", "r²SCAN+rVV10 can choose the wrong magnetic order in a metal."], "on_the_method": {"known_error": "On compounds with a large volume per atom in our tests, it missed measured formation enthalpies by 0.06 eV per atom and volumes by 1.7% on average. Its competing phases and elements may have used any of our builds. Put on one zero, their energies agreed within 0.13 meV per atom in nine of ten, but about one magnetic run in fifty ended in another state."}}, "run_times": {"relaxation_and_ground_state": ["The learned potential PET-OMat, first guess at the structure, which DFT may not use (26 atoms): 9 s on 4 vCPUs (AMD EPYC).", "r²SCAN+rVV10 single point, 25 runs (spin-polarised): from 15 s (26 atoms, 20 k-points) to 6.2 min (52 atoms, 72 k-points) on 16 vCPUs, summing to 31 min.", "r²SCAN+rVV10 relaxation, 2 runs (26 atoms, spin-polarised): 70 s (20 k-points, 5 steps) and 2.4 min (81 k-points, 6 steps) on 16 vCPUs (Intel Xeon).", "r²SCAN+rVV10 single point, 5 runs (spin-polarised, light settings): from 3.8 min (26 atoms, 81 k-points) to 12 min (52 atoms, 40 k-points) on 16 vCPUs, summing to 30 min.", "r²SCAN+rVV10 single point (26 atoms, 81 k-points, spin-polarised, light settings): 7.3 min on 32 vCPUs (Intel Xeon).", "r²SCAN+rVV10 single point with band energies (26 atoms, 144 k-points, bands at 86 k-points, spin-polarised): 1.8 min on 16 vCPUs (AMD EPYC).", "r²SCAN+rVV10 single point with density of states (26 atoms, 40 k-points, 320-point k-mesh for the density of states, spin-polarised): 1.8 min on 16 vCPUs (Intel Xeon).", "r²SCAN+rVV10+SOC single point with density of states (26 atoms, 40 k-points, 320-point k-mesh for the density of states): 6.8 min on 16 vCPUs (Intel Xeon).", "Together these used 24 vCPU-hours."]}}